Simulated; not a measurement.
{"formula": "Bi2CuSbO6", "space_group": "P2_1/c", "property": "relaxed structure and formation energy", "method": {"name": "r²SCAN", "program": "dft", "known_error": "On oxides and halides in our tests, it missed measured formation enthalpies by 0.07 eV per atom and volumes by 1% on average. Its competing phases and elements may have used any of our builds. Put on one zero, their energies agreed within 0.13 meV per atom in nine of ten, but about one magnetic run in fifty ended in another state."}, "notes": ["A learned potential took the relaxation's first steps, and DFT finished it. No distortion of lower symmetry was looked for, except any that an order of spins or orbitals brings, so the crystal may be unstable against one.", "The values with spin–orbit coupling rest on a further run, with no atom moved. All the others leave it out. In our tests on four compounds of Pb, formation energies lay 0.12 eV per atom below measured enthalpies on average without the coupling, and 0.03 below with it.", "The hull is built from a list of measured and predicted phases of these elements, in the same method. Most of those were relaxed by a learned potential and then loosely by DFT, which in a few left the potential's cell as it was.", "In our tests the cohesive energies of 22 transition metals missed by 0.4 eV per atom on average, and a compound carries its elements' errors in proportion.", "Without spin–orbit coupling, which lowers free atoms of Tl, Pb, Bi and Po, the cohesive energy is too high.", "A label such as O1 counts that element's sites, in the structure's order.", "Our list of phases has no other structure of this formula, so none was compared.", "r²SCAN binds monovalent Cu in oxides too weakly against divalent Cu and the metal, by about 0.1 eV for each Cu atom in our test against measurement. So it makes Cu₂O unstable against CuO and Cu, though the real one is stable.", "r²SCAN puts Cu's and Ag's filled d levels too high, so such a compound's gap is typically 0.8 to 1.5 eV too narrow, and can close.", "With spin–orbit coupling a gap in r²SCAN is usually too narrow, so it needn't be nearer the real one than the gap without."], "structure": {"cell": {"a": 5.828, "b": 6.482, "c": 9.003, "beta": 126.53}, "sites": [["Bi", "4e", 0.257, 0.0576, 0.756], ["Cu", "2a", 0, 0, 0], ["Sb", "2d", 0.5, 0, 0.5], ["O", "4e", 0.1549, 0.1194, 0.4582], ["O", "4e", 0.3316, 0.7179, 0.4405], ["O", "4e", 0.362, 0.0478, 0.2347]], "relaxed_in": "r²SCAN", "before_relaxation": {"source": "a calculated one from the Alexandria database", "space_group": "P2_1/c", "cell": {"a": 5.979, "b": 6.524, "c": 9.157, "beta": 127.23}, "sites": [["Bi", "4e", 0.2643, 0.0611, 0.7558], ["Cu", "2a", 0, 0, 0], ["Sb", "2d", 0.5, 0, 0.5], ["O", "4e", 0.1564, 0.117, 0.4565], ["O", "4e", 0.3398, 0.7131, 0.4446], ["O", "4e", 0.3573, 0.0497, 0.233]]}}, "values": {"formation_energy_eV_per_atom": -1.218, "energy_above_hull_meV_per_atom": 99, "cohesive_energy_eV_per_atom": 4.02, "band_gap_eV": 1.81, "gap_is_direct": false, "least_direct_gap_eV": 1.88, "density_g_per_cm3": 8.5, "volume_Å3_per_atom": 13.66, "magnetic_order": "none", "formation_energy_with_spin_orbit_eV_per_atom": -1.117, "band_gap_with_spin_orbit_eV": 1.44, "least_direct_gap_with_spin_orbit_eV": 1.51, "dimensions_of_bonding": 3, "is_polar": false, "nearest_neighbours_Å": {"Cu–O": 1.92, "Sb–O": 1.97, "Bi–O": 2.28}, "neighbours": {"Bi": "6 O at 2.28 to 2.66 Å [2 more O at 3.06 to 3.13 Å]", "Cu": "6 O (2 at 1.92, 2 at 2.69 and 2 at 2.73 Å, the nearest two 180° apart)", "Sb": "6 O (2 at 1.97, 2 at 1.99 and 2 at 2.04 Å) [SbO₆ octahedron, angles 86 to 94°]", "O1": "1 Sb at 1.97 Å, 2 Bi at 2.30 and 2.41 Å and 1 Cu at 2.73 Å", "O2": "1 Sb at 1.99 Å, 2 Bi at 2.30 and 2.55 Å and 1 Cu at 2.69 Å", "O3": "1 Cu at 1.92 Å, 1 Sb at 2.04 Å and 2 Bi at 2.28 and 2.66 Å"}, "shortest_distances_of_other_pairs_Å": {"Bi–Cu": 3.34, "Bi–Sb": 3.37, "Bi–Bi": 3.62, "Cu–Sb": 3.62}, "lowest_mixture_of_other_formulas": [{"formula": "BiSbO4", "space_group": "C2/c", "share_of_atoms": 0.6, "formation_energy_eV_per_atom": -1.516, "structure_is_from": "the Materials Project"}, {"formula": "Bi2CuO4", "space_group": "P4/ncc", "share_of_atoms": 0.35, "formation_energy_eV_per_atom": -1.162, "structure_is_from": "the Materials Project"}, {"formula": "Cu", "share_of_atoms": 0.05}], "energy_above_that_mixture_meV_per_atom": 99}, "notes_on_the_results": {"notes": ["Through its 6 O, Bi shares edges with 2 Bi, 2 Cu and 2 Sb, and corners with 2 Bi (Bi–O–Bi 123°), 2 Cu and 2 Sb. Through its 6 O, Cu shares edges with 4 Bi, and corners with 4 Bi and 6 Sb. Through its 6 O, Sb shares edges with 4 Bi, and corners with 4 Bi and 6 Cu.", "The formation energy is relative to rhombohedral Bi, fcc Cu, rhombohedral Sb and O₂ molecules.", "No moments survive from a start with parallel spins.", "The band gap is indirect, from a point near k = (0.18, 0, −0.22) to a point near k = (0.5, 0.43, 0). The least direct gap lies at a point near k = (0.5, 0.41, 0). Here k is in the reciprocal axes of the conventional cell."]}, "run_times": {"relaxation_and_ground_state": ["The learned potential PET-MAD, first guess at the structure, which DFT may not use (20 atoms): 10 s on 4 vCPUs (AMD EPYC).", "r²SCAN single point, 2 runs (20 atoms): 8 s (24 k-points) and 21 s (36 k-points, spin-polarised) on 4 vCPUs (AMD EPYC).", "r²SCAN single point (20 atoms, 150 k-points): 12 s on 16 vCPUs (AMD EPYC).", "r²SCAN relaxation (20 atoms, 36 k-points, 9 steps): 10 s on 16 vCPUs (AMD EPYC).", "r²SCAN single point with band energies, 2 runs (20 atoms, 36 k-points): 11 s (bands at 88 k-points) and 11 s (bands at 36 k-points) on 16 vCPUs (AMD EPYC).", "r²SCAN single point with band energies (20 atoms, 36 k-points, bands at 19 k-points): 12 s on 4 vCPUs (AMD EPYC).", "r²SCAN+SOC single point with band energies, 2 runs (20 atoms, 24 k-points): 16 s (with a search for the band edges over many further k-points) and 19 s (bands at 16 k-points) on 16 vCPUs (AMD EPYC).", "Together these used 24 vCPU-minutes."]}}